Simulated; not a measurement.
{"formula": "CuInS2", "space_group": "I-42d", "property": "relaxed structure and ground state", "method": {"name": "revPBE", "program": "dft", "in_general": "The crystal is relaxed with density functional theory in a plane-wave PAW code, using revPBE, a GGA functional, with spin. DFT starts from a learned potential's guess (PET-MAD or PET-OMat) where that lies near the starting structure, and from the starting structure too where the guess goes far. A few collinear magnetic orders are tried wherever a moment survives, and the relaxation keeps the starting symmetry unless such an order lowers it. All this is at 0 K, for perfectly ordered crystals, without zero-point energy, spin–orbit coupling, a Hubbard U or long-range dispersion forces."}, "values": {"volume_Å3_per_atom": 22.44, "density_g_per_cm3": 4.49, "formation_energy_eV_per_atom": -0.45, "band_gap_eV": 0.0, "magnetic_order": "none"}, "structure": {"cell": {"a": 5.627, "c": 11.337}, "sites": [["Cu", "4a", 0, 0, 0], ["In", "4b", 0, 0, 0.5], ["S", "8d", 0.2219, 0.25, 0.125]], "relaxed_in": "revPBE", "starting_structure": "a measured one from the Crystallography Open Database", "before_relaxation": {"space_group": "I-42d", "cell": {"a": 5.523, "c": 11.12}, "sites": [["Cu", "4a", 0, 0, 0], ["In", "4b", 0, 0, 0.5], ["S", "8d", 0.214, 0.25, 0.125]]}}, "measured": ["Measured at an unlisted temperature: a = 5.523 Å and c = 11.120 Å (Brandt et al., Solid State Communications, 1973; COD 9009929). The relaxed volume is 5.8% larger. In the measured cell, the relaxed fractional coordinates put every atom within 0.05 Å of its measured place."], "notes_on_the_results": {"notes": ["Relaxed CuInS₂: space group I-42d, 8 atoms in the primitive cell, 22.44 Å³ per atom, 4.49 g/cm³", "Neighbours: Cu has 4 S at 2.35 Å [CuS₄ tetrahedron]. In has 4 S at 2.54 Å [InS₄ tetrahedron]. S has 2 Cu at 2.35 Å and 2 In at 2.54 Å. The shortest Cu–In distance is 3.98 Å, Cu–Cu 3.99 Å and In–In 3.99 Å.", "Formation energy: −0.450 eV per atom, from fcc Cu (space group Fm-3m), tetragonal In (space group I4/mmm) and orthorhombic S₈ (space group Fddd).", "Magnetism: no moments. No lower state came from starting with parallel spins.", "Band gap (revPBE): none, or under 0.05 eV, as the valence and conduction bands touch or nearly do. They are at most 0.01 eV apart, and the search goes no further. The density of states at the Fermi level, averaged over about 0.1 eV, is under 0.02 per eV per atom."]}, "run_times": {"this_calculation": ["revPBE single point, 5 runs (8 atoms): from 3 s (200 k-points, light settings) to 14 s (200 k-points, spin-polarised, light settings) on 4 vCPUs, summing to 49 s.", "revPBE relaxation, 2 runs (8 atoms): 15 s (200 k-points, 2 steps) and 21 s (147 k-points, 5 steps) on 4 vCPUs.", "revPBE single point with band energies, 3 runs (8 atoms, 245 k-points): from 8 s (bands at 11 k-points) to 26 s (bands at 114 k-points) on 4 vCPUs, summing to 45 s.", "revPBE single point with band energies (8 atoms, 245 k-points, bands at 393 k-points): 22 s on 16 vCPUs (Intel Xeon).", "Together these used 15 vCPU-minutes."]}}